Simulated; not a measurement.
{"formula": "Ba8Bi5At", "space_group": "I-4", "property": "relaxed structure and formation energy", "method": {"name": "r²SCAN+rVV10", "program": "dft", "known_error": "On compounds with a large volume per atom in our tests, it missed measured formation enthalpies by 0.06 eV per atom and volumes by 1.7% on average."}, "notes": ["A learned potential took the relaxation's first steps, and DFT finished it. No distortion of lower symmetry was looked for, except any that an order of spins or orbitals brings, so the crystal may be unstable against one.", "The values with spin–orbit coupling rest on a further run, with no atom moved. All the others leave it out. In our tests on four compounds of Pb, formation energies lay 0.12 eV per atom below measured enthalpies on average without the coupling, and 0.03 below with it.", "The hull is built from a list of measured and predicted phases of these elements, in the same method. Most of those were relaxed by a learned potential and then loosely by DFT, which in a few left the potential's cell as it was.", "A label such as Ba1 counts that element's sites, in the structure's order.", "Our list of phases has no other structure of this formula, so none was compared.", "Nearly all the compounds of At from which the hull is built are copies of like elements' compounds, so a missing competing phase is likelier than usual.", "Spin–orbit coupling, left out unless a result names it, is strong in At. In our r²SCAN tests it raised four astatides' formation energies by 0.2 eV per At atom, lowered KAtF₄'s by as much, and narrowed the astatides' gaps by up to 0.9 eV.", "Astatine has no stable isotope, so this crystal is radioactive.", "Its two gaps alone don't show whether spin–orbit coupling has inverted the bands.", "Without spin–orbit coupling, the gap in r²SCAN+rVV10 of a compound of Pb, Bi or Po can be far wider than the real one, as it is in PbTe and Bi₂Te₃.", "With spin–orbit coupling a gap in r²SCAN+rVV10 is usually too narrow, unless the bands are inverted, so it needn't be nearer the real one than the gap without."], "values": {"formation_energy_eV_per_atom": -1.313, "energy_above_hull_meV_per_atom": 0, "band_gap_eV": 1.09, "gap_is_direct": true, "least_direct_gap_eV": 1.09, "density_g_per_cm3": 6.49, "volume_Å3_per_atom": 43.02, "magnetic_order": "none", "formation_energy_with_spin_orbit_eV_per_atom": -1.282, "band_gap_with_spin_orbit_eV": 0.62, "least_direct_gap_with_spin_orbit_eV": 0.62, "dimensions_of_bonding": 3, "is_polar": false, "nearest_neighbours_Å": {"Ba–Bi": 3.48, "Ba–At": 3.7}, "neighbours": {"Ba1": "5 Bi at 3.48 to 3.91 Å, 1 At at 3.96 Å and 3 Ba (1 at 3.99, 1 at 4.22 and 1 at 4.23 Å)", "Ba2": "5 Bi at 3.52 to 3.78 Å, 1 At at 3.70 Å and 3 Ba (1 at 3.89, 1 at 3.99 and 1 at 4.22 Å)", "Bi1": "8 Ba (4 at 3.51 and 4 at 3.77 Å)", "Bi2": "8 Ba at 3.48 to 3.91 Å", "At": "8 Ba (4 at 3.70 and 4 at 3.96 Å)"}, "lowest_mixture_of_other_formulas": [{"formula": "Ba3Bi2", "space_group": "I-42d", "share_of_atoms": 0.714, "formation_energy_eV_per_atom": -1.177, "structure_is_by_analogy": true}, {"formula": "Ba2BiAt", "space_group": "R-3m", "share_of_atoms": 0.286, "formation_energy_eV_per_atom": -1.49, "structure_is_by_analogy": true}], "energy_above_that_mixture_meV_per_atom": -47}, "structure": {"cell": {"a": 10.651, "c": 10.618}, "sites": [["Ba", "8g", 0.0727, 0.315, 0.9353], ["Ba", "8g", 0.077, 0.1658, 0.3038], ["Bi", "2a", 0, 0, 0], ["Bi", "8g", 0.1309, 0.2481, 0.6202], ["At", "2c", 0, 0.5, 0.25]], "relaxed_in": "r²SCAN+rVV10", "before_relaxation": {"source": "a guess, made by putting other elements into another crystal's structure, with its cell estimated from like compounds, by learned potentials and a fit to DFT's volumes", "space_group": "I-4", "cell": {"a": 10.688, "c": 10.697}, "sites": [["Ba", "8g", 0.0735, 0.3142, 0.9341], ["Ba", "8g", 0.0755, 0.1662, 0.3039], ["Bi", "2a", 0, 0, 0], ["Bi", "8g", 0.1309, 0.2485, 0.6192], ["At", "2c", 0, 0.5, 0.25]]}}, "notes_on_the_results": {"notes": ["The formation energy is relative to bcc Ba, rhombohedral Bi and solid At₂ (a calculated form, as the solid has never been made).", "The relaxed crystal is itself among the listed phases, one built by analogy with a form of Ba₈Bi₅I.", "No moments survive from a start with parallel spins.", "The band gap is direct, at Γ."]}, "run_times": {"relaxation_and_ground_state": ["The learned potential PET-MAD, first guess at the structure, which DFT may not use (14 atoms): 11 s on 4 vCPUs (Intel Xeon).", "r²SCAN+rVV10 single point, 2 runs (14 atoms): 42 s (16 k-points) and 3.5 min (3×3×3 k-mesh, spin-polarised) on 4 vCPUs (Intel Xeon).", "r²SCAN+rVV10 relaxation, 2 runs (14 atoms): 28 s (4×4×4 k-mesh, 2 steps) and 77 s (3×3×3 k-mesh, 9 steps) on 16 vCPUs.", "r²SCAN+rVV10 single point with band energies (14 atoms, 3×3×3 k-mesh, bands at 27 k-points): 43 s on 16 vCPUs (Intel Xeon).", "r²SCAN+rVV10 single point with band energies (14 atoms, 3×3×3 k-mesh, bands at 3 k-points): 72 s on 4 vCPUs (Intel Xeon).", "r²SCAN+rVV10+SOC single point with band energies, 2 runs (14 atoms, 16 k-points): 2.1 min (bands at 7 k-points) and 7.9 min (with a search for the band edges over many further k-points) on 16 vCPUs (Intel Xeon).", "Together these used 3.7 vCPU-hours."]}}